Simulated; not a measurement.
{"formula": "Ca2Cu4GeSi", "space_group": "P-3m1", "property": "plasma frequency and Fermi velocity", "method": {"name": "r²SCAN", "program": "The DFT code and BoltzTraP2 26.3.1", "known_error": "In our tests on 28 metals, its plasma frequencies missed the measured ones by 13% in the median and were mostly too high, most of all in the magnets Fe and FeSn, at 1.7 and 2.6 times the measured."}, "notes": ["BoltzTraP2 interpolated the bands from 1103 irreducible k-points. The sums over the Fermi surface are at 300 K, without spin–orbit coupling. The plasma frequency is Drude's, unscreened. All electrons are taken to have one mean free path λ, which isn't calculated. Correlations that make electrons heavier are left out."], "values": {"plasma_frequency_eV": 5.16, "rms_fermi_velocity_1e5_m_per_s": 7.69, "resistivity_times_mean_free_path_1e-16_ohm_m2": 15.1, "lowest_plasma_frequency_eV": 3.22, "highest_plasma_frequency_eV": 5.9, "resistivity_times_mean_free_path_along_best_axis_1e-16_ohm_m2": 12.1, "resistivity_times_mean_free_path_along_worst_axis_1e-16_ohm_m2": 30.7}, "structure": {"cell": {"a": 4.11, "c": 9.887}, "sites": [["Ca", "2d", "1/3", "2/3", 0.2507], ["Cu", "2d", "1/3", "2/3", 0.5435], ["Cu", "2d", "1/3", "2/3", 0.9521], ["Ge", "1a", 0, 0, 0], ["Si", "1b", 0, 0, 0.5]], "relaxed_in": "r²SCAN", "starting_structure": "a calculated one from the Open Quantum Materials Database"}, "ground_state": {"method": "r²SCAN", "program": "dft", "energy_above_hull_meV_per_atom": 54, "magnetic_order": "none"}, "notes_on_the_results": {"notes": ["The plasma frequency is 5.90 eV in the ab plane and 3.22 along c, with a root mean square of 5.16. On their own k-mesh, these sums have 0.31 states per eV and atom at the Fermi level.", "The resistivity times λ is 12.1 × 10⁻¹⁶ Ω m² in the ab plane and 30.7 along c, with a harmonic mean of 15.1."]}, "run_times": {"this_property": ["r²SCAN single point with band energies (8 atoms, 400 k-points, bands at 68 k-points): 16 s on 4 vCPUs (AMD EPYC).", "r²SCAN single point with band energies, 6 runs (8 atoms, 400 k-points): from 8 s (bands at 168 k-points) to 20 s (bands at 1,103 k-points) on 16 vCPUs (AMD EPYC), summing to 76 s.", "BoltzTraP2, band interpolation and Boltzmann transport, 4 runs (8 atoms, 6 bands): from 9 s (449 irreducible k-points) to 14 s (1,103 irreducible k-points) on 4 vCPUs (AMD EPYC), summing to 44 s.", "Together these used 24 vCPU-minutes."]}}